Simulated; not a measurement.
{"formula": "Mn2VO5", "space_group": "C2/c", "property": "dielectric response", "method": {"name": "r²SCAN+U (U = 1.7 eV on Mn and 1 eV on V) finite displacements for the vibrations and the Born charges, by forces and Berry phases, and HSE06 perturbation theory for the electronic permittivity, at 0 K, in its magnetic order", "program": "dft", "known_error": "In our tests of this method on magnetic insulators in which HSE06 gave a value, most of them with a U, the electronic permittivity was typically 5% from the measured one (12 crystals, whose mean errors reached 10%), and the static one typically 7% (15, many measured at room temperature, whose mean errors reached 21%)."}, "notes": ["Perturbation theory here doesn't take r²SCAN with spin, so the electronic permittivity is HSE06's, on the same structure.", "The indices and the reflectance, at normal incidence, hold well below the gap and above the vibrations, and the polarisability is by Clausius and Mossotti's relation. A single permittivity is a mean over directions, and the single index and the reflectance follow from the mean electronic permittivity. The principal indices are listed lowest first, and the birefringence is their spread.", "Tensors have x along a and y in the plane of a and b, and a Born tensor is that of the atom at its site's listed position, with a row for each direction of the field. An element's sites are numbered in the structure's order.", "The listed frequencies are harmonic, at Γ and transverse, with each degenerate set given once. Stability away from Γ wasn't calculated.", "The remaining notes are on the crystal's structure and ground state.", "In our tests on oxides, the gap in r²SCAN with a U missed measured ones by 0.5 eV on average, and was about as often too wide as too narrow.", "r²SCAN+U can choose the wrong magnetic order, or give one to a crystal that really has none."], "caution": "Some of these results are doubtful; see the notes after them.", "values": {"static_permittivity": 15.0, "electronic_permittivity": 5.24, "ionic_permittivity": 9.73, "refractive_index": 2.29, "principal_refractive_indices": [2.205, 2.217, 2.437], "birefringence": 0.232, "reflectance_below_the_gap": 0.154, "electronic_polarisability_Å3_per_formula_unit": 13.8, "static_permittivity_tensor": [[14.2, 0, -2.1], [0, 13.1, 0], [-2.1, 0, 17.6]], "electronic_permittivity_tensor": [[5.39, 0, -0.54], [0, 4.92, 0], [-0.54, 0, 5.41]], "born_charges_e": [{"site": "Mn1", "mean": 4.02, "tensor": [[4.73, 0.3, -0.45], [-0.21, 2.85, -0.39], [-1.11, -0.37, 4.48]]}, {"site": "Mn2", "mean": 2.77, "tensor": [[2.83, -0.06, 0.06], [-0.22, 3.09, 0.29], [-0.65, 0.09, 2.39]]}, {"site": "V", "mean": 4.28, "tensor": [[4.56, 0, -0.46], [0, 4.19, 0], [0.08, 0, 4.1]]}, {"site": "O1", "mean": -2.59, "tensor": [[-2.19, 0, 1.04], [0, -1.61, 0], [1.96, 0, -3.95]]}, {"site": "O2", "mean": -2.02, "tensor": [[-1.88, 1.09, 1.16], [0.92, -2.21, -1.18], [1.01, -1.27, -1.98]]}, {"site": "O3", "mean": -2.22, "tensor": [[-3.08, 1.32, -1.25], [1.3, -2.05, 0.89], [-1.15, 0.83, -1.53]]}], "infrared_active_frequencies_cm-1": [97, 100, 105, 120, 140, 182, 183, 222, 223, 240, 271, 287, 294, 324, 337, 345, 356, 394, 406, 408, 419, 468, 502, 766, 782, 835, 882], "permittivity_that_each_adds": [1.66, 0.46, 0.09, 0.08, 0.08, 0.1, 0.04, 0.37, 0.98, 0.7, 0.29, 0.03, 0.27, 0.32, 0.69, 0.05, 0.07, 0.19, 0.02, 0.16, 0.45, 0.04, 1.25, 0.63, 0.41, 0.28, 0.04], "other_optical_frequencies_cm-1": [84, 141, 142, 204, 222, 282, 297, 302, 308, 366, 379, 436, 437, 525, 760, 760, 857, 873], "highest_polar_longitudinal_frequency_cm-1": 932}, "structure": {"cell": {"a": 7.706, "b": 8.265, "c": 7.169, "beta": 120.38}, "sites": [["Mn", "4a", 0, 0, 0], ["Mn", "4c", 0.25, 0.25, 0], ["V", "4e", 0, 0.3857, 0.25], ["O", "4e", 0, 0.9052, 0.25], ["O", "8f", 0.0181, 0.2627, 0.072], ["O", "8f", 0.2086, 0.4884, 0.8657]], "relaxed_in": "r²SCAN+U (U = 1.7 eV on Mn and 1 eV on V)", "starting_structure": "a calculated one from the Alexandria database"}, "ground_state": {"method": "r²SCAN+U", "program": "dft", "energy_above_hull_meV_per_atom": 35, "magnetic_order": "antiferromagnetic"}, "notes_on_the_results": {"notes": ["Of the 9.73 that the ions add to the mean permittivity, 1.66 comes from the vibration at 97 cm⁻¹ (kinetic energy 68% Mn and 25% O), 1.25 from that at 502 cm⁻¹ (87% O) and 0.98 from that at 223 cm⁻¹ (53% Mn, 25% O and 22% V). The polar vibrations' mean frequency, weighted by what each adds and taken over inverse squares, is 176 cm⁻¹.", "The lowest optical vibration's kinetic energy is 91% O, and the highest one's 95% O.", "Where the gap without exact exchange is narrow or closed, as it is here, HSE06's electronic permittivity can be far off.", "The structure's symmetry forbids piezoelectricity.", "For comparison, the crystal was relaxed again and calculated wholly in PBEsol, with a U of 3.9 eV on Mn and 2.4 eV on V. Its volume there is 0.4% larger. Its gap on the k-mesh is then 0.86 eV. That gives a mean electronic permittivity of 6.72 and a static one of 16.3, with the lowest vibration at 86 cm⁻¹. That relaxation, and any run in PBEsol with phonons or Berry phases, count in this record's times, but not in its values."]}, "run_times": {"this_property": ["r²SCAN+U finite-difference Γ-point phonons with their ground state (16 atoms, 128 k-points, spin-polarised): 24 min on 16 vCPUs (Intel Xeon).", "r²SCAN+U single point with Berry-phase polarisation, 27 runs (16 atoms, 294 k-points, spin-polarised): 36 s to 3.1 min each on 16 vCPUs, summing to 48 min.", "HSE06 single point (16 atoms, 45 k-points, spin-polarised): 4.6 min on 16 vCPUs (Intel Xeon).", "HSE06 DFPT permittivity and Born charges with their ground state (16 atoms, 45 k-points, further k-points of its own for the field's response, spin-polarised): 4.9 min on 32 vCPUs (AMD EPYC).", "PBEsol+U single point, 4 runs (16 atoms, spin-polarised): from 9 s (32 k-points, light settings) to 35 s (45 k-points) on 4 vCPUs, summing to 72 s.", "PBEsol+U single point (16 atoms, 180 k-points, spin-polarised): 27 s on 16 vCPUs (Intel Xeon).", "PBEsol+U search for the lowest filling of the orbitals, 2 runs (16 atoms, 18 k-points, spin-polarised, light settings): 7 to 12 s each on 4 vCPUs.", "PBEsol+U relaxation (16 atoms, 45 k-points, spin-polarised, 6 steps): 15 s on 16 vCPUs (AMD EPYC).", "PBEsol+U single point with band energies, 3 runs (16 atoms, 180 k-points, spin-polarised): from 14 s (bands at 67 k-points) to 38 s (bands at 30 k-points) on 16 vCPUs, summing to 85 s.", "PBEsol+U DFPT Γ-point phonons, permittivity and Born charges with their ground state (16 atoms, 128 k-points, further k-points of its own for the field's response, spin-polarised): 9.8 min on 16 vCPUs (Intel Xeon).", "Together these used 26 vCPU-hours."]}}